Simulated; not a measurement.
{"formula": "YMn2BC", "space_group": "Cm", "property": "Bader charges", "method": {"name": "r²SCAN, with Bader's analysis of the density", "program": "our DFT code", "known_error": "In our tests on over 100 crystals, our DFT code's and VASP's mean charges of an element differed by 0.01 e in the median, and by about 0.3 e at most, in perchlorates, where our DFT code's match a calculation with all the electrons."}, "notes": ["Sites are numbered by element in the order of the structure's list, and are given only where an element's atoms differ by 0.05 e or more.", "A Bader charge is not an oxidation state: in a salt it's usually smaller, and in an alloy it also counts how the atoms share the space.", "Our own script averages the atoms' charges, and gives any maximum of the density on a bond between two like atoms of a non-metal or metalloid to those atoms.", "Electrons between the atoms, as in an electride, count as an atom's unless the density has a maximum there.", "The remaining notes are on the crystal's structure and ground state.", "The crystal's structure is within 0.1 Å of space group C2/m.", "r²SCAN can give a metal moments that are too large, or that the real one lacks, and can choose the wrong order."], "caution": "The crystal's structure or ground state is in some doubt; see the notes after the results.", "values": {"mean_charges_e": {"Y": 1.81, "Mn": 0.45, "B": -1.09, "C": -1.63}, "charges_of_unlike_sites_e": {"C1": -1.73, "C2": -1.53}, "mean_basin_volumes_Å3": {"Y": 12.9, "Mn": 11.4, "B": 12.6, "C": 13.1}}, "structure": {"cell": {"a": 10.265, "b": 3.516, "c": 6.809, "beta": 91.47}, "sites": [["Y", "2a", 0, 0, 0], ["Y", "2a", 0.0871, 0, 0.4952], ["Mn", "2a", 0.3626, 0, 0.3123], ["Mn", "2a", 0.3716, 0, 0.6831], ["Mn", "2a", 0.7202, 0, 0.8147], ["Mn", "2a", 0.7208, 0, 0.1841], ["B", "2a", 0.2783, 0, 0.9645], ["B", "2a", 0.8153, 0, 0.5257], ["C", "2a", 0.5398, 0, 0.2498], ["C", "2a", 0.5452, 0, 0.7484]], "relaxed_in": "r²SCAN", "starting_structure": "a calculated one from the Alexandria database"}, "ground_state": {"method": "r²SCAN", "program": "our DFT code", "energy_above_hull_meV_per_atom": 54, "magnetic_order": "ferrimagnetic"}, "notes_on_the_results": {"notes": ["The remaining notes are on the crystal's structure and ground state.", "The crystal's relaxation began in space group Cmcm with 10 atoms in the primitive cell, and didn't keep that symmetry.", "Against the structure on which the magnetic orders were first compared, the lowest one's relaxation strains the crystal by up to 1.6% and shifts atoms by up to 0.23 Å."]}, "run_times": {"this_property": ["Our DFT code, r²SCAN single point with Bader charges (10 atoms, 800 k-points, spin-polarised): 1.7 min on 16 vCPUs (AMD EPYC)."]}}